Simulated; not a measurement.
{"formula": "Cu2MgSiSe4", "space_group": "Pmn2_1", "property": "self-trapping of a carrier as a small polaron", "of": {"carrier": "hole"}, "method": {"name": "r²SCAN supercell at one k-point, searched from several distortions in PBEsol, with the carrier's self-interaction avoided by taking its energy from an orbital of the distorted, neutral cell and its forces from a run with a twentieth of it", "program": "VASP 6.6.1, with our DFT code for the permittivities", "known_error": "In 34 cases in oxides and halides, of which only three were free holes, it agreed with measurement on whether a carrier traps itself."}, "notes": ["A starting distortion around a single atom was calculated for Cu and Se, and for no other element.", "Only a few of the crystal's bonds and sites were distorted, so a trap elsewhere isn't ruled out.", "The remaining notes are on the crystal's structure and ground state.", "r²SCAN puts Cu's and Ag's filled d levels too high, so such a compound's gap is typically 0.6 to 1.1 eV too narrow, and can close."], "structure": {"cell": {"a": 7.955, "b": 6.782, "c": 6.514}, "sites": [["Cu", "4b", 0.2474, 0.177, 0], ["Mg", "2a", 0, 0.3461, 0.4889], ["Si", "2a", 0, 0.6764, 0.9913], ["Se", "2a", 0, 0.3533, 0.8868], ["Se", "2a", 0, 0.6967, 0.344], ["Se", "4b", 0.2315, 0.8409, 0.8678]], "relaxed_in": "r²SCAN", "starting_structure": "a measured one from the Crystallography Open Database"}, "values": {"trapping_energy_eV": 0.0}, "ground_state": {"method": "r²SCAN", "program": "our DFT code", "energy_above_hull_meV_per_atom": 14, "magnetic_order": "none"}, "notes_on_the_results": {"notes": ["The supercell has 64 atoms, and its images lie 12.3 Å apart. In that cell, at one mean-value k-point, away from Γ, VASP relaxed seven starting distortions with PBEsol, in which none bound the hole, and then the likeliest of them with r²SCAN. In r²SCAN, at that k-point, the undistorted cell's highest filled orbital is 67% on Cu and 33% on Se, counting only what lies within spheres about the atoms.", "No self-trapped hole was found. From the likeliest starting structure it spread too far to count as localised in both functionals, even when the forces that it exerts on the atoms were artificially increased. So the trapping energy is given as 0. A large polaron, wider than the cell, isn't ruled out."]}, "run_times": {"this_property": ["Our DFT code, r²SCAN single point (16 atoms, 36 k-points): 23 s on 4 vCPUs (AMD EPYC).", "Our DFT code, r²SCAN DFPT Γ-point phonons, permittivity and Born charges with their ground state (16 atoms, 72 k-points, further k-points of its own for the field's response): 10 min on 4 vCPUs (Intel Xeon 6975P-C)."]}}